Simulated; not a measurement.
{"formula": "IrO2", "space_group": "P4_2/mnm", "property": "relaxed structure and ground state", "method": {"name": "PBEsol", "program": "dft", "in_general": "The crystal is relaxed with density functional theory in a plane-wave PAW code, using PBEsol, a GGA functional, with spin. DFT starts from a learned potential's guess (PET-MAD or PET-OMat) where that lies near the starting structure, and from the starting structure too where the guess goes far. A few collinear magnetic orders are tried wherever a moment survives, and the relaxation keeps the starting symmetry unless such an order lowers it. All this is at 0 K, for perfectly ordered crystals, without zero-point energy, spin–orbit coupling, a Hubbard U or long-range dispersion forces."}, "structure": {"cell": {"a": 4.471, "c": 3.154}, "sites": [["Ir", "2a", 0, 0, 0], ["O", "4f", 0.3088, 0.3088, 0]], "relaxed_in": "PBEsol", "starting_structure": "a measured one from the Crystallography Open Database", "before_relaxation": {"space_group": "P4_2/mnm", "cell": {"a": 4.505, "c": 3.159}, "sites": [["Ir", "2a", 0, 0, 0], ["O", "4f", 0.3077, 0.3077, 0]]}}, "values": {"volume_Å3_per_atom": 10.51, "density_g_per_cm3": 11.81, "formation_energy_eV_per_atom": -0.884, "band_gap_eV": 0.0, "magnetic_order": "none"}, "measured": ["Measured at an unlisted temperature: a = 4.505 Å and c = 3.159 Å (Bolzan et al., Acta Crystallographica B, 1997; COD 2101854). The relaxed volume is 1.7% smaller. In the measured cell, the relaxed fractional coordinates put every atom within 0.01 Å of its measured place."], "notes_on_the_results": {"notes": ["Relaxed IrO₂: space group P4_2/mnm, 6 atoms in the primitive cell, 10.51 Å³ per atom, 11.81 g/cm³", "Neighbours: Ir has 6 O (2 at 1.95 and 4 at 1.99 Å) [IrO₆ octahedron, angles 75 to 105°]. O has 3 Ir (1 at 1.95 and 2 at 1.99 Å). The shortest Ir–Ir distance is 3.15 Å.", "Formation energy: −0.884 eV per atom, from fcc Ir (space group Fm-3m) and O₂ molecules.", "Magnetism: no moments. No lower state came from starting with parallel or opposed spins. The first, coarse run had moments, which died in the relaxation.", "Band gap (PBEsol): none, so it is a metal. The density of states at the Fermi level, averaged over about 0.1 eV, is 0.46 per eV per atom."]}, "run_times": {"this_calculation": ["PBEsol single point, 13 runs: from 2 s (6 atoms, 300 k-points, spin-polarised, light settings) to 9 s (12 atoms, 192 k-points, spin-polarised, light settings) on 4 vCPUs, summing to 60 s.", "PBEsol relaxation, 2 runs (6 atoms, 588 k-points, spin-polarised, 6 steps): 7 to 12 s each on 4 vCPUs.", "PBEsol single point with band energies (6 atoms, 686 k-points, bands at 312 k-points): 4 s on 4 vCPUs (AMD EPYC).", "Together these used 5.5 vCPU-minutes."]}}